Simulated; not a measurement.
{"formula": "C4H10CaN8O6", "space_group": "P-1", "property": "effective masses", "method": {"name": "r²SCAN+rVV10 without spin–orbit coupling or phonons, as the bare bands' conductivity masses, averaged over each edge's carriers at 300 K", "program": "The DFT code and BoltzTraP2 26.3.1"}, "notes": ["A carrier's mass is the harmonic mean over directions.", "The distance to the next band is the least at one k-point, among the states within 0.1 eV of the edge.", "A density-of-states mass gives the effective density of states at 300 K, and can lie under the conductivity mass where a band isn't parabolic.", "Values are capped at 50 mₑ. A heavier mass is only rough, and the interpolation's noise can make it far too light.", "Coordinates of k are in the reciprocal axes of the conventional cell.", "The remaining notes are on the crystal's structure and ground state.", "The gap in r²SCAN+rVV10 is typically 20 to 30% too narrow, by our tests."], "caution": "Some of these results are doubtful; see the notes after them.", "values": {"electron_mass_mₑ": 32, "electron_masses_by_direction_mₑ": {"at 3° from b": 14, "at 5° from the normal to the bc plane": 47, "at 2° from the normal to the ab plane": "over 50"}, "electron_density_of_states_mass_mₑ": 16, "effective_density_of_conduction_states_at_300_K_per_cm3": 1.5e+21, "conduction_bottom_at": "near k = (0.63, 0.41, 0.23)", "distance_to_the_next_conduction_band_eV": 0.1, "hole_mass_mₑ": 6.4, "hole_masses_by_direction_mₑ": {"at 16° from the normal to the ac plane": 3.7, "at 6° from a": 5.2, "normal to the ab plane": "over 50"}, "hole_density_of_states_mass_mₑ": 6.4, "effective_density_of_valence_states_at_300_K_per_cm3": 4e+20, "valence_top_at": "zone-boundary point k = (0, 0.5, 0.5)", "distance_to_the_next_valence_band_eV": 0.2}, "structure": {"cell": {"a": 7.362, "b": 7.496, "c": 10.964, "alpha": 76.17, "beta": 88.31, "gamma": 62.94}, "sites": [["Ca", "2i", 0.2003, 0.2352, 0.4563], ["C", "2i", 0.0126, 0.6848, 0.0583], ["C", "2i", 0.1128, 0.261, 0.7578], ["C", "2i", 0.4119, 0.3981, 0.9189], ["C", "2i", 0.4233, 0.6656, 0.2517], ["O", "2i", 0.0035, 0.1214, 0.3504], ["O", "2i", 0.165, 0.5554, 0.5082], ["O", "2i", 0.223, 0.1681, 0.6816], ["O", "2i", 0.2924, 0.7569, 0.3205], ["O", "2i", 0.3807, 0.1319, 0.2775], ["O", "2i", 0.4273, 0.8445, 0.5144], ["N", "2i", 0.0437, 0.5479, 0.262], ["N", "2i", 0.1185, 0.5194, 0.1471], ["N", "2i", 0.1359, 0.1708, 0.8892], ["N", "2i", 0.269, 0.9346, 0.0614], ["N", "2i", 0.288, 0.9805, 0.9457], ["N", "2i", 0.3126, 0.5562, 0.8242], ["N", "2i", 0.4129, 0.5198, 0.7166], ["N", "2i", 0.4207, 0.7477, 0.1222], ["H", "2i", 0.0335, 0.7077, 0.959], ["H", "2i", 0.0896, 0.7784, 0.7227], ["H", "2i", 0.0995, 0.0061, 0.3178], ["H", "2i", 0.2088, 0.6274, 0.4352], ["H", "2i", 0.2478, 0.5428, 0.5816], ["H", "2i", 0.3221, 0.2529, 0.2057], ["H", "2i", 0.3719, 0.3803, 0.0149], ["H", "2i", 0.4054, 0.7543, 0.588], ["H", "2i", 0.3912, 0.8084, 0.4415], ["H", "2i", 0.4734, 0.9496, 0.7286]], "relaxed_in": "r²SCAN+rVV10", "starting_structure": "a measured one from the Crystallography Open Database"}, "ground_state": {"method": "r²SCAN+rVV10", "program": "dft", "energy_above_hull_meV_per_atom": 247, "magnetic_order": "none"}, "notes_on_the_results": {"notes": ["The conduction band comes within 0.02 eV of its bottom at the zone-boundary point k = (0, 0.5, 0) too.", "Electrons, whose edge lies at a point near k = (0.63, 0.41, 0.23): 14.5 mₑ at 3° from b, 47.1 at 5° from the normal to the bc plane and 340 at 2° from the normal to the ab plane, with a harmonic mean of 32.2. Their band comes within 0.02 eV of that edge at the zone-boundary point k = (0, 0.5, 0), where the gap counts as direct. Their density-of-states mass, with all bands and valleys, is 15.6 mₑ. At the edge's own wavevector, the next band lies 0.37 eV higher. Among the states within 0.1 eV of the edge, that vertical distance falls to about 0.10 eV.", "The valence band comes within 0.02 eV of its top at the zone-boundary point k = (0, 0.5, 0) too.", "Holes, whose edge lies at the zone-boundary point k = (0, 0.5, 0.5): 3.74 mₑ at 16° from the normal to the ac plane, 5.17 at 6° from a and 140 normal to the ab plane, with a harmonic mean of 6.41. Their band comes within 0.02 eV of that edge at the zone-boundary point k = (0, 0.5, 0), where the gap counts as direct. Their density-of-states mass, with all bands and valleys, is 6.37 mₑ. At the edge's own wavevector, the next band lies 0.44 eV lower. Among the states within 0.1 eV of the edge, that vertical distance falls to about 0.20 eV."], "on_the_method": {"known_error": "We have no test on bands as narrow as its electrons' and holes', whose masses depend strongly on the functional, and whose real carriers often hop as small polarons."}}, "run_times": {"this_property": ["r²SCAN+rVV10 single point with band energies, 5 runs (58 atoms, 18 k-points): from 8 s (bands at 1 k-point) to 57 s (bands at 304 k-points) on 16 vCPUs (AMD EPYC), summing to 3.2 min.", "BoltzTraP2, band interpolation and Boltzmann transport (58 atoms, 5 bands, 326 irreducible k-points): 3 s on 4 vCPUs (AMD EPYC).", "Together these used 51 vCPU-minutes."]}}